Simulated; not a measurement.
{"formula": "TaNbMo2", "space_group": "Fm-3m", "property": "optical response and colour of a metal", "method": {"name": "r²SCAN", "program": "dft", "known_error": "In our tests on 21 metals, its reflectance near 633 nm missed the measured one by 4 percentage points in the median, but by 19 to 28 in copper, TiN and AuAl₂, and in an earlier test by 38 in VN."}, "notes": ["The spectrum is that of independent particles, without local fields or spin–orbit coupling. The free electrons' damping isn't calculated, but taken as 0.1 eV. The transitions between bands are smeared by 0.1 eV, and their lifetimes, which would smooth peaks and dips, are left out.", "A reflectance is a flat surface's at normal incidence, and the colour is that of its mirror reflection in daylight. They and ε are means over polarisations. The film is free-standing and has that mean ε, and the sunlight is AM1.5G. The sphere is far smaller than the wavelength, and a value for a range is a mean over photon energy.", "The lowest plasmon is taken as the first energy at which ε₁ rises through zero with an ε₂ under 2, or under 5 if that zero is sharp. The strongest peak of energy loss can lie far higher. Over 8 eV ε₁ often grazes zero, so the plasmon can be many eV wide, and another zero could have counted. Its energy hasn't been tested against measurement."], "values": {"unscreened_plasma_energy_of_free_electrons_eV": 8.08, "lowest_plasmon_eV": 11.04, "interband_onset_eV": null, "reflectance_percent": {"450 nm": 54, "550 nm": 52, "633 nm": 56, "650 nm": 57}, "permittivity_at_633_nm": {"ε1": -3.2, "ε2": 18}, "interband_ε2": {"0.5 eV": 49, "0.75 eV": 32, "1 eV": 28, "1.25 eV": 27, "1.5 eV": 23, "2 eV": 17, "3 eV": 22, "5 eV": 18}, "plasmonic_quality_−ε1/ε2_at_633_nm": 0.18, "colour_CIELAB": {"L*": 77, "a*": 3, "b*": -1, "C*": 3}, "sunlight_absorbed_by_an_opaque_piece_percent": 33, "daylight_through_a_10_nm_film_percent": 23, "absorption_of_a_small_sphere_in_water_um2_per_um3": {"400 to 700 nm": 12, "700 to 1350 nm": 4.0}, "mean_interband_ε2_from_800_to_2500_nm": 30}, "structure": {"cell": {"a": 6.435}, "sites": [["Ta", "4a", 0, 0, 0], ["Nb", "4b", 0.5, 0.5, 0.5], ["Mo", "8c", 0.25, 0.25, 0.25]], "relaxed_in": "r²SCAN", "starting_structure": "a calculated one from the Alexandria database"}, "ground_state": {"method": "r²SCAN", "program": "dft", "energy_above_hull_meV_per_atom": 3, "magnetic_order": "none"}, "notes_on_the_results": {"notes": ["The mean ε₁ first rises through zero at 2.14 eV, but with an ε₂ of 19 that is too damped to count as a plasmon. The lowest zero that is sharp, or has little loss, is the plasmon at 11.04 eV.", "Up to 8 eV, the mean ε₂ of the transitions between bands has local peaks of 23 at 2.8 eV and 24 at 4.2 eV. It is already over 1 at 0.3 eV, the lowest energy that is looked at, so no onset is given. A clear window, in which it stays under 1 just above the plasmon, is looked for only where the plasmon lies under 5 eV.", "The absorption of a small sphere of it in water has no strong, clear peak between 0.5 and 5 eV, but rises to 29 μm² per μm³ by 5 eV. The sphere's plasmon needs ε₁ near −3.5 and a small ε₂."]}, "run_times": {"this_property": ["r²SCAN single point with independent-particle optics (4 atoms, 1,024 k-points, 69 bands, k·p interpolation between the k-points): 45 s on 4 vCPUs (Intel Xeon)."]}}